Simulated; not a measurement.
{"series": "The Σ7 (321)[-111] symmetric tilt boundary in bcc crystals", "what_changes": "the crystal", "about": "These values are gathered from the members' own records, and the series may have further members that aren't given here. A pair of members is compared in the methods that have both. The methods disagree on it if two put it in opposite orders, each by more than any stated margin, and it's otherwise too close to tell if one is within that margin. Signs are counted likewise. A percentage is null where the mean size is within the margin. Agreement between methods doesn't show that they're right.", "quantities": [{"quantity": "the boundary's energy, in J/m²", "methods_and_checks": [{"for": ["Fe"], "about": "DFT at 0 K in the DFT code, on the lowest form that a search with potentials found, but for any that was set aside. The parted faces keep the boundary's repeat, with no larger reconstruction, and may keep part of the boundary. This sort missed its lab check, of clean boundaries in metals. The median of three of our higher-energy boundaries stood for a polycrystal. The energies were measured hot, and ours are at 0 K. Works of separation are unchecked."}, {"for": ["Mo", "Nb", "Ta", "W"], "about": "DFT at 0 K in the DFT code, on the lowest form that a search with potentials found, but for any that was set aside. r²SCAN relaxed it, and PBEsol and RPBE are single points, scaled to their own bulk volumes. The parted faces keep the boundary's repeat, with no larger reconstruction, and may keep part of the boundary. This sort missed its lab check, of clean boundaries in metals. The median of three of our higher-energy boundaries stood for a polycrystal. The energies were measured hot, and ours are at 0 K. Works of separation are unchecked."}, {"for": ["V"], "about": "DFT at 0 K in the DFT code, on the lowest form that a search with potentials found, but for any that was set aside. The parted faces keep the boundary's repeat, with no larger reconstruction, and may keep part of the boundary. This sort missed its lab check, of clean boundaries in metals. The median of three of our higher-energy boundaries stood for a polycrystal. The energies were measured hot, and ours are at 0 K. Works of separation are unchecked."}], "members": [{"member": "Fe", "note": "r²SCAN gives bulk iron a moment of 2.65 μB, where our other three methods give 2.0 to 2.2, so it's the outlier in magnetism, though it's the main method here.", "r²SCAN": 1.232, "PBEsol": 1.723, "RPBE": 1.401}, {"member": "Mo", "r²SCAN": 1.988, "PBEsol": 1.946, "RPBE": 1.777}, {"member": "Nb", "note": "With all its atoms free, the cleaved cell's thin grains or its second boundary changed, and r²SCAN's work of separation was 3.87 J/m². So the half of it around that boundary was held, which can leave the work a few per cent high.", "r²SCAN": 1.003, "PBEsol": 1.081, "RPBE": 0.975}, {"member": "Ta", "r²SCAN": 1.229, "PBEsol": 1.263, "RPBE": 1.148}, {"member": "V"}, {"member": "W", "r²SCAN": 2.531, "PBEsol": 2.425, "RPBE": 2.248}]}, {"quantity": "the work of separation, in J/m²", "methods_and_checks": [{"for": ["Fe"], "about": "DFT at 0 K in the DFT code, on the lowest form that a search with potentials found, but for any that was set aside. The parted faces keep the boundary's repeat, with no larger reconstruction, and may keep part of the boundary. This sort missed its lab check, of clean boundaries in metals. The median of three of our higher-energy boundaries stood for a polycrystal. The energies were measured hot, and ours are at 0 K. Works of separation are unchecked."}, {"for": ["Mo", "Nb", "Ta", "W"], "about": "DFT at 0 K in the DFT code, on the lowest form that a search with potentials found, but for any that was set aside. r²SCAN relaxed it, and PBEsol and RPBE are single points, scaled to their own bulk volumes. The parted faces keep the boundary's repeat, with no larger reconstruction, and may keep part of the boundary. This sort missed its lab check, of clean boundaries in metals. The median of three of our higher-energy boundaries stood for a polycrystal. The energies were measured hot, and ours are at 0 K. Works of separation are unchecked."}, {"for": ["V"], "about": "DFT at 0 K in the DFT code, on the lowest form that a search with potentials found, but for any that was set aside. The parted faces keep the boundary's repeat, with no larger reconstruction, and may keep part of the boundary. This sort missed its lab check, of clean boundaries in metals. The median of three of our higher-energy boundaries stood for a polycrystal. The energies were measured hot, and ours are at 0 K. Works of separation are unchecked."}], "members": [{"member": "Fe", "note": "r²SCAN gives bulk iron a moment of 2.65 μB, where our other three methods give 2.0 to 2.2, so it's the outlier in magnetism, though it's the main method here.", "r²SCAN": 3.98, "PBEsol": 4.61, "RPBE": 3.29}, {"member": "Mo", "r²SCAN": 4.53, "PBEsol": 4.79, "RPBE": 3.9}, {"member": "Nb", "note": "With all its atoms free, the cleaved cell's thin grains or its second boundary changed, and r²SCAN's work of separation was 3.87 J/m². So the half of it around that boundary was held, which can leave the work a few per cent high.", "r²SCAN": 3.88, "PBEsol": 4.03, "RPBE": 3.32}, {"member": "Ta", "r²SCAN": 4.46, "PBEsol": 4.51, "RPBE": 3.81}, {"member": "V"}, {"member": "W", "r²SCAN": 5.1, "PBEsol": 5.28, "RPBE": 4.42}]}, {"quantity": "the excess volume, in Å³/Å²", "methods_and_checks": [{"for": ["Fe"], "about": "DFT at 0 K in the DFT code, on the lowest form that a search with potentials found, but for any that was set aside. The parted faces keep the boundary's repeat, with no larger reconstruction, and may keep part of the boundary. This sort missed its lab check, of clean boundaries in metals. The median of three of our higher-energy boundaries stood for a polycrystal. The energies were measured hot, and ours are at 0 K. Works of separation are unchecked."}, {"for": ["Mo", "Nb", "Ta", "W"], "about": "DFT at 0 K in the DFT code, on the lowest form that a search with potentials found, but for any that was set aside. r²SCAN relaxed it, and PBEsol and RPBE are single points, scaled to their own bulk volumes. The parted faces keep the boundary's repeat, with no larger reconstruction, and may keep part of the boundary. This sort missed its lab check, of clean boundaries in metals. The median of three of our higher-energy boundaries stood for a polycrystal. The energies were measured hot, and ours are at 0 K. Works of separation are unchecked."}, {"for": ["V"], "about": "DFT at 0 K in the DFT code, on the lowest form that a search with potentials found, but for any that was set aside. The parted faces keep the boundary's repeat, with no larger reconstruction, and may keep part of the boundary. This sort missed its lab check, of clean boundaries in metals. The median of three of our higher-energy boundaries stood for a polycrystal. The energies were measured hot, and ours are at 0 K. Works of separation are unchecked."}], "members": [{"member": "Fe", "note": "r²SCAN gives bulk iron a moment of 2.65 μB, where our other three methods give 2.0 to 2.2, so it's the outlier in magnetism, though it's the main method here.", "r²SCAN": 0.16}, {"member": "Mo", "r²SCAN": 0.24}, {"member": "Nb", "note": "With all its atoms free, the cleaved cell's thin grains or its second boundary changed, and r²SCAN's work of separation was 3.87 J/m². So the half of it around that boundary was held, which can leave the work a few per cent high.", "r²SCAN": 0.1}, {"member": "Ta", "r²SCAN": 0.09}, {"member": "V"}, {"member": "W", "r²SCAN": 0.29}]}]}